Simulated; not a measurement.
{"formula": "Zr5TiAl3", "space_group": "P6_3/mcm", "property": "magnetic ground state among collinear orders", "method": {"name": "r²SCAN", "program": "dft", "known_error": "On metals with no moment on V to Ni or in an f shell in our tests, it told rightly whether a magnet has a net moment or is an antiferromagnet in 4 of 7, gave moments to 7 of 18 that have no magnetic order, and made weak magnets' moments several times too large. Its competing phases and elements may have used any of our builds. Put on one zero, their energies agreed within 0.13 meV per atom in nine of ten, but about one magnetic run in fifty ended in another state."}, "notes": ["The moments are spins alone, and a site's is that within a sphere whose radius is about 0.4 of its atom's shortest bond.", "r²SCAN can give a metal moments that are too large, or that the real one lacks, and can choose the wrong order."], "caution": "Some of these results are doubtful; see the notes after them.", "structure": {"cell": {"a": 8.428, "c": 5.876}, "sites": [["Zr", "4d", "1/3", "2/3", 0], ["Zr", "6g", 0.3188, 0, 0.25], ["Ti", "2b", 0, 0, 0], ["Al", "6g", 0.6567, 0, 0.25]], "relaxed_in": "r²SCAN", "starting_structure": "a calculated one from the Alexandria database"}, "values": {"magnetic_order": "antiferromagnetic", "kind_of_order_is_decided_in_this_method": true, "net_moment_μB_per_formula_unit": 0.0, "site_moments_μB": {"Ti": [1.18, -1.18]}, "list_of_orders": [{"order": "the ground state's order (spins opposed in all of the Ti–Ti pairs at 2.93 Å and 2/3 at 8.44 Å)", "energy_meV_per_magnetic_atom": -16.0}, {"order": "spins opposed in all of the Ti–Ti pairs at 2.93 Å and none at 8.44 Å", "energy_meV_per_magnetic_atom": -10.8}, {"order": "parallel spins", "energy_meV_per_magnetic_atom": 0}, {"order": "spins opposed in none of the Ti–Ti pairs at 2.93 Å and 2/3 at 8.44 Å", "energy_meV_per_magnetic_atom": 8.8}]}, "ground_state": {"method": "r²SCAN", "program": "dft", "energy_above_hull_meV_per_atom": 24}, "notes_on_the_results": {"notes": ["By their coarse meshes of k-points, the list's energies can be several meV off.", "Spins are opposed in all of the Ti–Ti pairs at 2.94 Å. The spins form alternating (102) layers, 2.7 Å apart.", "This is the lowest state found from seven collinear starts. The list's distances and energies, per Ti, are from rougher runs with fewer k-points, on the structure relaxed from parallel spins. With the two compared states relaxed and with the full k-points, this state lies 24 meV per Ti below parallel spins. The list leaves out further states, from +37 up."]}}